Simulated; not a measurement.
{"formula": "Ti3Zn2O", "space_group": "P4_132", "property": "surface energy and work function", "of": {"face": "(1 0 0)", "termination": "half a plane of TiO, with Zn at 0.36 Å beneath it as cut"}, "method": {"name": "r²SCAN on a slab", "program": "dft"}, "notes": ["The cut leaves half of one plane on each side, and a face that ends in a whole plane can have very different values.", "The cut breaks 32.4 Ti–Zn (2.82 to 2.91 Å), 17.3 Ti–Ti (2.78 to 2.89 Å), 8.6 Ti–O (2.12 Å) and 6.5 Zn–Zn (2.51 Å) bonds per nm², for the two new faces together.", "The slab is bare and stoichiometric. A learned potential (PET-OMat) chose its cut and starting positions, from which r²SCAN relaxed it."], "caution": "Some of these results are doubtful; see the notes after them.", "structure": {"cell": {"a": 6.808}, "sites": [["Ti", "12d", 0.125, 0.2084, 0.4584], ["Zn", "8c", 0.0717, 0.0717, 0.0717], ["O", "4a", 0.375, 0.375, 0.375]], "relaxed_in": "r²SCAN", "starting_structure": "a calculated one from the Alexandria database", "slab": {"atoms": 96, "thickness_A": 13.6, "surface_cell": {"a": 9.63, "b": 9.63, "gamma": 90.0}}}, "values": {"surface_energy_J_per_m2": null, "work_function_eV": null}, "ground_state": {"method": "r²SCAN", "program": "dft", "energy_above_hull_meV_per_atom": 0, "magnetic_order": "ferromagnetic", "kind_of_order_is_decided_in_this_method": false}, "notes_on_the_results": {"notes": ["The slab, or the cell that it's set against, may not have kept the crystal's state of spins and orbitals. So its figures are unreliable, and none is given as a value.", "The remaining notes are on the crystal's structure and ground state.", "The magnetic order is undecided, since the lowest states are too close to rank with confidence. DFT often gives a metal weak moments that the real one lacks, so this one's may not be real."], "on_the_method": {"known_error": "None applies, since it gives no value."}}, "run_times": {"this_property": ["The learned potential PET-OMat, first guess at the structure, which DFT may not use (24 atoms): 11 s on 4 vCPUs (Intel Xeon).", "The learned potential PET-OMat, screening and relaxations of candidate slabs, 5 runs: from 32 s (at most 96 atoms, 1 face) to 86 s (at most 96 atoms, 5 faces) on 16 vCPUs, summing to 4.8 min.", "r²SCAN relaxation in a fixed cell, 4 runs (spin-polarised, cell with vacuum, 6 steps): from 6.2 min (72 atoms, 16 k-points) to 19 min (72 atoms, 24 k-points) on 16 vCPUs (Intel Xeon), summing to 51 min.", "r²SCAN single point, 8 runs (spin-polarised): from 2.4 min (24 atoms, 640 k-points) to 29 min (96 atoms, 36 k-points, cell with vacuum) on 16 vCPUs (Intel Xeon), summing to 66 min.", "Together these used 32 vCPU-hours.", "These runs were for 4 cuts of its faces together."]}}